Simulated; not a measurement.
{"formula": "RaGdCuO2(BO3)", "space_group": "P4bm", "property": "Mössbauer parameters", "of": {"nucleus": "155Gd"}, "method": {"name": "r²SCAN", "program": "dft", "known_error": "In our tests its isomer shifts missed 17 measured ones by 0.02 mm/s on average, of a range of 0.7."}, "notes": ["The parameters are for atoms at rest. Velocities are for the γ ray of 86.5 keV. They are calculated without the U, on the structure and in the magnetic order that r²SCAN+U gave. The coupling is eQVzz, for the ground level's tabulated quadrupole moment Q of +1270 mb (Stone, IAEA, INDC(NDS)-0833, 2021).", "The isomer shift is against a source in SmPd₃, from the density at the nucleus by a straight line that is fitted to the measured shifts of 17 sites. Thirteen of those sites are in closely related silicides, and none is in an oxide. In our tests on three metals, Vzz was 0.4 to 1.6 times the measured one.", "Spin–orbit coupling is left out, which can move the gradients at and beside Gd. In our tests it moved some heavy elements' by next to nothing, and Bi's in Bi₂Se₃ by over half.", "The gradients are those of the magnetic state, whose order, uneven filling of the orbitals or slight distortion can give a site a gradient or an asymmetry that the structure's symmetry forbids.", "The remaining notes are on the crystal's structure and ground state.", "Nearly all the compounds of Ra from which the hull is built are copies of like elements' compounds, so a missing competing phase is likelier than usual.", "In our tests on ten oxides and oxychlorides of divalent Cu, the gap in r²SCAN with a U missed measured ones by 0.4 eV on average, and was from 1.0 too narrow to 0.4 too wide.", "r²SCAN+U can choose the wrong magnetic order, or give one to a crystal that really has none."], "caution": "The crystal's structure or ground state is in some doubt; see the notes after the results.", "values": {"sites": {"Gd": {"isomer_shift_mm_per_s": 0.57, "quadrupole_coupling_mm_per_s": 2.46, "Vzz_1e21_V_per_m2": 5.6, "asymmetry": 0.01, "Vzz_axis": "along c"}}}, "structure": {"cell": {"a": 5.514, "c": 7.594}, "sites": [["Ra", "2a", 0, 0, 0], ["Gd", "2a", 0, 0, 0.4944], ["Cu", "2b", 0.5, 0, 0.2861], ["B", "2b", 0.5, 0, 0.7473], ["O", "2b", 0.5, 0, 0.9296], ["O", "4c", 0.1554, 0.6554, 0.6596], ["O", "4c", 0.2531, 0.7531, 0.2993]], "relaxed_in": "r²SCAN+U (U = 3 eV on Cu)", "starting_structure": "a guess, made by putting other elements into another crystal's structure, with its cell estimated from like compounds, by learned potentials and a fit to DFT's volumes"}, "ground_state": {"method": "r²SCAN+U", "program": "dft", "energy_above_hull_meV_per_atom": 0, "magnetic_order": "antiferromagnetic", "kind_of_order_is_decided_in_this_method": false}, "notes_on_the_results": {"notes": ["No hyperfine field is given, since in our tests at Eu and Gd its contact part was 3 to 8 times the whole measured field.", "The remaining notes are on the crystal's structure and ground state.", "One compound that might be among its lowest competing phases, Ra₂GdCu₃O₇ (structure by analogy, space group Pmmm, with 13 atoms in its primitive cell), went uncalculated, so the energy above the hull may be too low.", "The magnetic order is undecided, since the lowest states are too close to rank with confidence.", "The electrons with a U may settle in several states, and this is the lowest that a search found in this cell."]}, "run_times": {"this_property": ["r²SCAN single point (18 atoms, 36 k-points, spin-polarised): 66 s on 4 vCPUs (Intel Xeon).", "r²SCAN single point (18 atoms, 245 k-points, spin-polarised): 2.6 min on 16 vCPUs (Intel Xeon).", "r²SCAN single point with electric field gradients (18 atoms, 245 k-points, spin-polarised): 55 s on 16 vCPUs (AMD EPYC).", "Together these used 61 vCPU-minutes."]}}